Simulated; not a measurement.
{"material": "amorphous Si₀.₇Al₀.₃O₁.₈₅ on GaN", "family": "amorphous insulators on GaN and silicon carbide", "design": {"channel": "GaN", "host": "Si", "guest": "Al", "share": 0.3, "nitrogen": 0}, "what": "one periodic stack of amorphous Si₀.₇Al₀.₃O₁.₈₅ and GaN(0001), with two interfaces", "formula": "Al12Ga120H18N120O83Si28", "method": "Quenched from the melt with the learned potential PET-MAD, and partly relaxed in r²SCAN with the channel's inner planes held. The barriers use this stack's line-up, HSE06 edges for the channel, and dielectric-dependent PBE0 edges for the vibrating glass. The channel is two mirrored halves, whose backs are capped with hydrogen and face each other across a gap.", "check_against_measurements": {"summary": "Barriers for holes were compared with 18 photoemission values from three groups, mostly of simple oxides on GaN. A change of insulator within one group's values was 0.63 eV off, against 1.03 eV for predicting no change, but among the metal oxides alone it was hardly better than predicting no change. Barriers for electrons failed the same check (1.6 eV off, no better than no change), and oxynitrides, the interface's own dipole and the other properties are unchecked.", "properties": {"barrier for holes": {"bar": "missed, with an error in a change of 0.63 eV, where 0.5 was allowed and predicting no change gives 1.03", "least_change_taken_as_resolved": "0.65 eV"}}, "failed": {"barrier for electrons": "an error in a change of 1.63 eV, against a bar of 0.50 and 1.60 for predicting no change"}}, "caveats": ["The hybrid's gaps of these glasses can miss those of real films by about 2 eV either way. Silica's is 9.9 eV against a measured 8.9 (Afanas'ev and Stesmans, 2000), and MgO's barriers on GaN are 2.3 eV for holes and 0.1 for electrons, against a measured 1.2 and 2.8 (Supardan and colleagues, 2019)."], "caution": "Some of these results are doubtful; see the notes after them.", "against_photoemission": "This very pair wasn't compared. In the check's SiO₂ on GaN, the barrier for holes is within 0.1 eV of the median of 2 series of measurements (whose values span 1.2 eV). This design may miss by another amount.", "quench_ps": 13.8, "barriers_ev": {"electrons": 3.372, "holes": 2.411}, "r2scan_gap_at_one_k_point_ev": 1.899, "largest_force_left_ev_angstrom": 0.139, "structure_from_learned_potential": {"lattice_angstrom": [[9.567, 5.524, 0.0], [-9.567, 5.524, 0.0], [0.0, 0.0, 44.674]], "sites_fractional": [["Ga", 0.0006, 0.5003, 0.6278], ["Ga", 0.1755, 0.8363, 0.6286], ["Ga", 0.0035, 0.0024, 0.6252], ["Ga", 0.1604, 0.3285, 0.6288], ["Ga", 0.3327, 0.6657, 0.6217], ["Ga", 0.3348, 0.1692, 0.6282], ["Ga", 0.5003, 0.5036, 0.6305], ["Ga", 0.6679, 0.8298, 0.6282], ["Ga", 0.5007, 0.0025, 0.6291], ["Ga", 0.6763, 0.3333, 0.6296], ["Ga", 0.8332, 0.6735, 0.6273], ["Ga", 0.8299, 0.1622, 0.6271], ["N", 0.1671, 0.6662, 0.6127], ["N", 0.3383, 0.005, 0.6135], ["N", 0.1684, 0.1682, 0.6121], ["N", 0.33, 0.4959, 0.6146], ["N", 0.5009, 0.8329, 0.614], ["N", 0.5065, 0.3383, 0.6165], ["N", 0.6631, 0.6645, 0.6128], ["N", 0.833, 0.9929, 0.6124], ["N", 0.6656, 0.1647, 0.6125], ["N", 0.8355, 0.5072, 0.6142], ["N", 0.007, 0.8345, 0.6141], ["N", 0.9967, 0.3303, 0.6136], ["Ga", 0.1653, 0.6666, 0.5691], ["Ga", 0.3345, 0.0011, 0.5702], ["Ga", 0.1673, 0.167, 0.5694], ["Ga", 0.333, 0.4977, 0.5699], ["Ga", 0.5018, 0.8352, 0.5696], ["Ga", 0.5017, 0.3343, 0.5714], ["Ga", 0.6659, 0.6663, 0.5698], ["Ga", 0.8331, 0.999, 0.5694], ["Ga", 0.6665, 0.1667, 0.5699], ["Ga", 0.833, 0.5006, 0.5704], ["Ga", 0.0011, 0.8331, 0.57], ["Ga", 0.9994, 0.3325, 0.5702], ["N", 0.0, 0.5, 0.5556], ["N", 0.1667, 0.8333, 0.5556], ["N", 0.0, 0.0, 0.5556], ["N", 0.1667, 0.3333, 0.5556], ["N", 0.3333, 0.6667, 0.5556], ["N", 0.3333, 0.1667, 0.5556], ["N", 0.5, 0.5, 0.5556], ["N", 0.6667, 0.8333, 0.5556], ["N", 0.5, 0.0, 0.5556], ["N", 0.6667, 0.3333, 0.5556], ["N", 0.8333, 0.6667, 0.5556], ["N", 0.8333, 0.1667, 0.5556], ["Ga", 0.0, 0.5, 0.5118], ["Ga", 0.1667, 0.8333, 0.5118], ["Ga", 0.0, 0.0, 0.5118], ["Ga", 0.1667, 0.3333, 0.5118], ["Ga", 0.3333, 0.6667, 0.5118], ["Ga", 0.3333, 0.1667, 0.5118], ["Ga", 0.5, 0.5, 0.5118], ["Ga", 0.6667, 0.8333, 0.5118], ["Ga", 0.5, 0.0, 0.5118], ["Ga", 0.6667, 0.3333, 0.5118], ["Ga", 0.8333, 0.6667, 0.5118], ["Ga", 0.8333, 0.1667, 0.5118], ["N", 0.1667, 0.6667, 0.4975], ["N", 0.3333, 1.0, 0.4975], ["N", 0.1667, 0.1667, 0.4975], ["N", 0.3333, 0.5, 0.4975], ["N", 0.5, 0.8333, 0.4975], ["N", 0.5, 0.3333, 0.4975], ["N", 0.6667, 0.6667, 0.4975], ["N", 0.8333, 1.0, 0.4975], ["N", 0.6667, 0.1667, 0.4975], ["N", 0.8333, 0.5, 0.4975], ["N", 0.0, 0.8333, 0.4975], ["N", 1.0, 0.3333, 0.4975], ["Ga", 0.1667, 0.6667, 0.4536], ["Ga", 0.3333, 1.0, 0.4536], ["Ga", 0.1667, 0.1667, 0.4536], ["Ga", 0.3333, 0.5, 0.4536], ["Ga", 0.5, 0.8333, 0.4536], ["Ga", 0.5, 0.3333, 0.4536], ["Ga", 0.6667, 0.6667, 0.4536], ["Ga", 0.8333, 1.0, 0.4536], ["Ga", 0.6667, 0.1667, 0.4536], ["Ga", 0.8333, 0.5, 0.4536], ["Ga", 0.0, 0.8333, 0.4536], ["Ga", 1.0, 0.3333, 0.4536], ["N", 0.0, 0.5, 0.4393], ["N", 0.1667, 0.8333, 0.4393], ["N", 0.0, 0.0, 0.4393], ["N", 0.1667, 0.3333, 0.4393], ["N", 0.3333, 0.6667, 0.4393], ["N", 0.3333, 0.1667, 0.4393], ["N", 0.5, 0.5, 0.4393], ["N", 0.6667, 0.8333, 0.4393], ["N", 0.5, 0.0, 0.4393], ["N", 0.6667, 0.3333, 0.4393], ["N", 0.8333, 0.6667, 0.4393], ["N", 0.8333, 0.1667, 0.4393], ["Ga", 0.0, 0.5, 0.3955], ["Ga", 0.1667, 0.8333, 0.3955], ["Ga", 0.0, 0.0, 0.3955], ["Ga", 0.1667, 0.3333, 0.3955], ["Ga", 0.3333, 0.6667, 0.3955], ["Ga", 0.3333, 0.1667, 0.3955], ["Ga", 0.5, 0.5, 0.3955], ["Ga", 0.6667, 0.8333, 0.3955], ["Ga", 0.5, 0.0, 0.3955], ["Ga", 0.6667, 0.3333, 0.3955], ["Ga", 0.8333, 0.6667, 0.3955], ["Ga", 0.8333, 0.1667, 0.3955], ["N", 0.1667, 0.6667, 0.3812], ["N", 0.3333, 1.0, 0.3812], ["N", 0.1667, 0.1667, 0.3812], ["N", 0.3333, 0.5, 0.3812], ["N", 0.5, 0.8333, 0.3812], ["N", 0.5, 0.3333, 0.3812], ["N", 0.6667, 0.6667, 0.3812], ["N", 0.8333, 1.0, 0.3812], ["N", 0.6667, 0.1667, 0.3812], ["N", 0.8333, 0.5, 0.3812], ["N", 0.0, 0.8333, 0.3812], ["N", 1.0, 0.3333, 0.3812], ["H", 0.3333, 1.0, 0.3584], ["H", 0.1667, 0.1667, 0.3584], ["H", 0.3333, 0.5, 0.3584], ["H", 0.5, 0.8333, 0.3584], ["H", 0.6667, 0.6667, 0.3584], ["H", 0.6667, 0.1667, 0.3584], ["H", 0.8333, 0.5, 0.3584], ["H", 0.0, 0.8333, 0.3584], ["H", 1.0, 0.3333, 0.3584], ["Ga", 0.0024, 0.4992, 0.0027], ["Ga", 0.165, 0.8277, 0.9987], ["Ga", 0.9974, 0.9923, 0.0022], ["Ga", 0.1688, 0.3355, 0.0007], ["Ga", 0.336, 0.6678, 0.0018], ["Ga", 0.3309, 0.1714, 0.997], ["Ga", 0.5014, 0.4961, 0.0016], ["Ga", 0.6611, 0.8279, 0.0014], ["Ga", 0.4987, 0.9985, 0.0003], ["Ga", 0.6763, 0.3366, 0.9977], ["Ga", 0.8282, 0.6659, 0.0029], ["Ga", 0.8392, 0.1588, 0.9983], ["N", 0.1671, 0.6661, 0.0156], ["N", 0.3296, 0.0021, 0.0121], ["N", 0.1634, 0.1663, 0.0137], ["N", 0.3342, 0.4974, 0.0148], ["N", 0.4985, 0.834, 0.0157], ["N", 0.5041, 0.3279, 0.0131], ["N", 0.6635, 0.6634, 0.017], ["N", 0.8302, 0.9922, 0.0153], ["N", 0.6725, 0.1659, 0.0119], ["N", 0.8367, 0.5023, 0.0149], ["N", 0.0005, 0.8285, 0.0154], ["N", 0.0007, 0.3298, 0.0144], ["Ga", 0.1668, 0.6674, 0.0586], ["Ga", 0.3323, 0.0005, 0.0569], ["Ga", 0.1669, 0.1669, 0.0579], ["Ga", 0.3336, 0.4997, 0.0585], ["Ga", 0.5001, 0.8336, 0.0587], ["Ga", 0.5008, 0.3319, 0.0573], ["Ga", 0.6663, 0.6666, 0.0593], ["Ga", 0.8326, 0.999, 0.0584], ["Ga", 0.668, 0.167, 0.0569], ["Ga", 0.8333, 0.5001, 0.0585], ["Ga", 0.0005, 0.8325, 0.0586], ["Ga", 1.0, 0.3321, 0.0583], ["N", 0.0, 0.5, 0.0725], ["N", 0.1667, 0.8333, 0.0725], ["N", 0.0, 0.0, 0.0725], ["N", 0.1667, 0.3333, 0.0725], ["N", 0.3333, 0.6667, 0.0725], ["N", 0.3333, 0.1667, 0.0725], ["N", 0.5, 0.5, 0.0725], ["N", 0.6667, 0.8333, 0.0725], ["N", 0.5, 0.0, 0.0725], ["N", 0.6667, 0.3333, 0.0725], ["N", 0.8333, 0.6667, 0.0725], ["N", 0.8333, 0.1667, 0.0725], ["Ga", 0.0, 0.5, 0.1163], ["Ga", 0.1667, 0.8333, 0.1163], ["Ga", 0.0, 0.0, 0.1163], ["Ga", 0.1667, 0.3333, 0.1163], ["Ga", 0.3333, 0.6667, 0.1163], ["Ga", 0.3333, 0.1667, 0.1163], ["Ga", 0.5, 0.5, 0.1163], ["Ga", 0.6667, 0.8333, 0.1163], ["Ga", 0.5, 0.0, 0.1163], ["Ga", 0.6667, 0.3333, 0.1163], ["Ga", 0.8333, 0.6667, 0.1163], ["Ga", 0.8333, 0.1667, 0.1163], ["N", 0.1667, 0.6667, 0.1306], ["N", 0.3333, 1.0, 0.1306], ["N", 0.1667, 0.1667, 0.1306], ["N", 0.3333, 0.5, 0.1306], ["N", 0.5, 0.8333, 0.1306], ["N", 0.5, 0.3333, 0.1306], ["N", 0.6667, 0.6667, 0.1306], ["N", 0.8333, 1.0, 0.1306], ["N", 0.6667, 0.1667, 0.1306], ["N", 0.8333, 0.5, 0.1306], ["N", 0.0, 0.8333, 0.1306], ["N", 1.0, 0.3333, 0.1306], ["Ga", 0.1667, 0.6667, 0.1744], ["Ga", 0.3333, 1.0, 0.1744], ["Ga", 0.1667, 0.1667, 0.1744], ["Ga", 0.3333, 0.5, 0.1744], ["Ga", 0.5, 0.8333, 0.1744], ["Ga", 0.5, 0.3333, 0.1744], ["Ga", 0.6667, 0.6667, 0.1744], ["Ga", 0.8333, 1.0, 0.1744], ["Ga", 0.6667, 0.1667, 0.1744], ["Ga", 0.8333, 0.5, 0.1744], ["Ga", 0.0, 0.8333, 0.1744], ["Ga", 1.0, 0.3333, 0.1744], ["N", 0.0, 0.5, 0.1887], ["N", 0.1667, 0.8333, 0.1887], ["N", 0.0, 0.0, 0.1887], ["N", 0.1667, 0.3333, 0.1887], ["N", 0.3333, 0.6667, 0.1887], ["N", 0.3333, 0.1667, 0.1887], ["N", 0.5, 0.5, 0.1887], ["N", 0.6667, 0.8333, 0.1887], ["N", 0.5, 0.0, 0.1887], ["N", 0.6667, 0.3333, 0.1887], ["N", 0.8333, 0.6667, 0.1887], ["N", 0.8333, 0.1667, 0.1887], ["Ga", 0.0, 0.5, 0.2325], ["Ga", 0.1667, 0.8333, 0.2325], ["Ga", 0.0, 0.0, 0.2325], ["Ga", 0.1667, 0.3333, 0.2325], ["Ga", 0.3333, 0.6667, 0.2325], ["Ga", 0.3333, 0.1667, 0.2325], ["Ga", 0.5, 0.5, 0.2325], ["Ga", 0.6667, 0.8333, 0.2325], ["Ga", 0.5, 0.0, 0.2325], ["Ga", 0.6667, 0.3333, 0.2325], ["Ga", 0.8333, 0.6667, 0.2325], ["Ga", 0.8333, 0.1667, 0.2325], ["N", 0.1667, 0.6667, 0.2469], ["N", 0.3333, 1.0, 0.2469], ["N", 0.1667, 0.1667, 0.2469], ["N", 0.3333, 0.5, 0.2469], ["N", 0.5, 0.8333, 0.2469], ["N", 0.5, 0.3333, 0.2469], ["N", 0.6667, 0.6667, 0.2469], ["N", 0.8333, 1.0, 0.2469], ["N", 0.6667, 0.1667, 0.2469], ["N", 0.8333, 0.5, 0.2469], ["N", 0.0, 0.8333, 0.2469], ["N", 1.0, 0.3333, 0.2469], ["H", 0.3333, 1.0, 0.2697], ["H", 0.1667, 0.1667, 0.2697], ["H", 0.3333, 0.5, 0.2697], ["H", 0.5, 0.8333, 0.2697], ["H", 0.6667, 0.6667, 0.2697], ["H", 0.6667, 0.1667, 0.2697], ["H", 0.8333, 0.5, 0.2697], ["H", 0.0, 0.8333, 0.2697], ["H", 1.0, 0.3333, 0.2697], ["O", 0.0311, 0.0118, 0.6686], ["Si", 0.4401, 0.623, 0.7506], ["O", 0.2986, 0.6549, 0.9623], ["O", 0.6391, 0.8165, 0.8704], ["O", 0.1544, 0.3375, 0.8527], ["O", 0.3435, 0.9872, 0.805], ["O", 0.1085, 0.078, 0.868], ["O", 0.012, 0.4984, 0.6677], ["O", 0.9577, 0.1615, 0.7602], ["O", 0.6836, 0.0076, 0.7168], ["O", 0.4765, 0.0471, 0.754], ["O", 0.6407, 0.646, 0.9127], ["O", 0.3353, 0.5503, 0.8203], ["Si", 0.4673, 0.9799, 0.9259], ["O", 0.8401, 0.9348, 0.9184], ["Si", 0.5552, 0.6638, 0.8855], ["O", 0.061, 0.3379, 0.8013], ["Si", 0.2048, 0.0624, 0.7392], ["Si", 0.8535, 0.6939, 0.8317], ["O", 0.8506, 0.4997, 0.7094], ["O", 0.4942, 0.1316, 0.9161], ["O", 0.8535, 0.0653, 0.8145], ["O", 0.9223, 0.3649, 0.8537], ["O", 0.5697, 0.73, 0.7261], ["Si", 0.7731, 0.5525, 0.7307], ["Si", 0.9419, 0.487, 0.8314], ["Si", 0.4251, 0.1098, 0.7797], ["O", 0.4792, 0.9703, 0.9604], ["O", 0.2384, 0.8402, 0.666], ["O", 0.9346, 0.609, 0.9272], ["O", 0.8114, 0.7479, 0.6643], ["Al", 0.4245, 0.8069, 0.8827], ["Al", 0.0493, 0.9015, 0.8713], ["O", 0.6973, 0.6068, 0.8189], ["O", 0.5706, 0.7705, 0.8147], ["Al", 0.7336, 0.8938, 0.7394], ["O", 0.0704, 0.9504, 0.7582], ["O", 0.8385, 0.4262, 0.8029], ["Si", 0.9296, 0.8611, 0.6873], ["O", 0.6747, 0.5907, 0.7108], ["Al", 0.9673, 0.7925, 0.942], ["O", 0.1522, 0.5823, 0.9136], ["Si", 0.9354, 0.8144, 0.7706], ["O", 0.8618, 0.3465, 0.9113], ["Al", 0.5356, 0.5908, 0.8131], ["O", 0.1639, 0.1565, 0.7178], ["O", 0.896, 0.1389, 0.9607], ["Si", 0.1791, 0.527, 0.9443], ["Si", 0.3161, 0.9391, 0.8394], ["O", 0.3417, 0.3553, 0.9046], ["Si", 0.6443, 0.6608, 0.9489], ["O", 0.1167, 0.1468, 0.8103], ["Si", 0.7135, 0.3425, 0.7795], ["O", 0.7612, 0.2432, 0.7607], ["O", 0.5489, 0.3373, 0.8811], ["Si", 0.8744, 0.397, 0.6875], ["O", 0.2078, 0.7304, 0.7202], ["O", 0.6548, 0.947, 0.7687], ["O", 0.8019, 0.6912, 0.9612], ["O", 0.5712, 0.9479, 0.9045], ["Al", 0.6373, 0.0716, 0.7485], ["O", 0.38, 0.8258, 0.843], ["O", 0.0474, 0.4763, 0.7545], ["O", 0.5029, 0.5631, 0.6692], ["Si", 0.5325, 0.185, 0.8817], ["Si", 0.1878, 0.8356, 0.6999], ["O", 0.5023, 0.5617, 0.7745], ["Al", 0.9438, 0.305, 0.745], ["O", 0.3097, 0.5305, 0.7298], ["O", 0.1214, 0.7946, 0.9586], ["O", 0.4123, 0.0682, 0.861], ["O", 0.3088, 0.1748, 0.6682], ["O", 0.8105, 0.0932, 0.6647], ["Si", 0.428, 0.3722, 0.8738], ["O", 0.1614, 0.8613, 0.8509], ["O", 0.4084, 0.6514, 0.8943], ["Si", 0.615, 0.6761, 0.6919], ["O", 0.7353, 0.3174, 0.6666], ["Si", 0.9502, 0.056, 0.9399], ["O", 0.7441, 0.3773, 0.9593], ["O", 0.8977, 0.2909, 0.7078], ["O", 0.9044, 0.5931, 0.8474], ["O", 0.5333, 0.998, 0.669], ["Si", 0.1726, 0.1715, 0.6818], ["Al", 0.7398, 0.9635, 0.8927], ["Si", 0.2475, 0.2813, 0.9341], ["O", 0.8568, 0.1325, 0.8834], ["O", 0.9598, 0.7728, 0.8035], ["O", 0.0937, 0.1654, 0.9234], ["O", 0.0242, 0.7976, 0.697], ["Al", 0.726, 0.9102, 0.7998], ["O", 0.3631, 0.7033, 0.7702], ["Al", 0.2021, 0.5995, 0.7408], ["O", 0.6302, 0.7898, 0.9615], ["Si", 0.1703, 0.1996, 0.8444], ["O", 0.3212, 0.1551, 0.7643], ["O", 0.5105, 0.535, 0.8612], ["Si", 0.9929, 0.1702, 0.7955], ["Si", 0.6665, 0.9928, 0.6806], ["O", 0.2601, 0.9864, 0.7169], ["O", 0.3424, 0.2777, 0.8455], ["O", 0.8465, 0.8882, 0.7129], ["Si", 0.1661, 0.4438, 0.8262], ["O", 0.6736, 0.1988, 0.8697], ["O", 0.1138, 0.5599, 0.8269], ["Si", 0.8338, 0.2619, 0.8802], ["O", 0.8805, 0.8092, 0.8565], ["O", 0.3107, 0.2231, 0.9587], ["Al", 0.3941, 0.7292, 0.8097], ["O", 0.5631, 0.2402, 0.7955], ["O", 0.6853, 0.4356, 0.7561], ["Al", 0.1371, 0.7361, 0.9197], ["O", 0.1462, 0.2907, 0.6687], ["O", 0.9955, 0.9598, 0.961], ["O", 0.3238, 0.8532, 0.9089], ["O", 0.8883, 0.6858, 0.7487], ["O", 0.0631, 0.8463, 0.9076], ["O", 0.5273, 0.5123, 0.9615], ["O", 0.0162, 0.4683, 0.9605], ["Si", 0.8785, 0.4504, 0.938], ["O", 0.6359, 0.8266, 0.6726], ["O", 0.2063, 0.3931, 0.9524], ["O", 0.8053, 0.8478, 0.7728]]}, "structure_after_r2scan": {"lattice_angstrom": [[9.567, 5.524, 0.0], [-9.567, 5.524, 0.0], [0.0, 0.0, 44.674]], "sites_fractional": [["Ga", 0.9997, 0.5004, 0.628], ["Ga", 0.1749, 0.8373, 0.6282], ["Ga", 0.0037, 0.002, 0.6257], ["Ga", 0.1603, 0.3291, 0.6287], ["Ga", 0.3339, 0.6666, 0.6224], ["Ga", 0.3343, 0.1696, 0.6286], ["Ga", 0.4986, 0.5038, 0.6307], ["Ga", 0.67, 0.8295, 0.6289], ["Ga", 0.5009, 0.0032, 0.6286], ["Ga", 0.6749, 0.3348, 0.6294], ["Ga", 0.835, 0.6759, 0.6271], ["Ga", 0.8297, 0.1614, 0.6271], ["N", 0.1678, 0.6668, 0.6132], ["N", 0.3385, 0.0058, 0.6135], ["N", 0.1679, 0.1682, 0.6123], ["N", 0.3296, 0.4964, 0.6144], ["N", 0.5028, 0.8334, 0.6141], ["N", 0.5053, 0.3388, 0.6164], ["N", 0.6621, 0.6638, 0.6131], ["N", 0.8336, 0.9933, 0.6126], ["N", 0.6665, 0.1665, 0.6126], ["N", 0.8356, 0.5081, 0.6141], ["N", 0.0082, 0.8363, 0.6135], ["N", 0.9961, 0.3305, 0.6137], ["Ga", 0.1654, 0.6666, 0.5694], ["Ga", 0.3345, 0.0015, 0.5702], ["Ga", 0.1671, 0.1669, 0.5695], ["Ga", 0.3329, 0.4978, 0.5699], ["Ga", 0.502, 0.8351, 0.5698], ["Ga", 0.5014, 0.3344, 0.5715], ["Ga", 0.6656, 0.6662, 0.57], ["Ga", 0.8332, 0.9989, 0.5696], ["Ga", 0.6666, 0.1669, 0.5699], ["Ga", 0.833, 0.5009, 0.5704], ["Ga", 0.0013, 0.8337, 0.5699], ["Ga", 0.9994, 0.3325, 0.5703], ["N", 0.0, 0.5, 0.5556], ["N", 0.1667, 0.8333, 0.5556], ["N", 0.0, 0.0, 0.5556], ["N", 0.1667, 0.3333, 0.5556], ["N", 0.3333, 0.6667, 0.5556], ["N", 0.3333, 0.1667, 0.5556], ["N", 0.5, 0.5, 0.5556], ["N", 0.6667, 0.8333, 0.5556], ["N", 0.5, 0.0, 0.5556], ["N", 0.6667, 0.3333, 0.5556], ["N", 0.8333, 0.6667, 0.5556], ["N", 0.8333, 0.1667, 0.5556], ["Ga", 0.0, 0.5, 0.5118], ["Ga", 0.1667, 0.8333, 0.5118], ["Ga", 0.0, 0.0, 0.5118], ["Ga", 0.1667, 0.3333, 0.5118], ["Ga", 0.3333, 0.6667, 0.5118], ["Ga", 0.3333, 0.1667, 0.5118], ["Ga", 0.5, 0.5, 0.5118], ["Ga", 0.6667, 0.8333, 0.5118], ["Ga", 0.5, 0.0, 0.5118], ["Ga", 0.6667, 0.3333, 0.5118], ["Ga", 0.8333, 0.6667, 0.5118], ["Ga", 0.8333, 0.1667, 0.5118], ["N", 0.1667, 0.6667, 0.4975], ["N", 0.3333, 1.0, 0.4975], ["N", 0.1667, 0.1667, 0.4975], ["N", 0.3333, 0.5, 0.4975], ["N", 0.5, 0.8333, 0.4975], ["N", 0.5, 0.3333, 0.4975], ["N", 0.6667, 0.6667, 0.4975], ["N", 0.8333, 1.0, 0.4975], ["N", 0.6667, 0.1667, 0.4975], ["N", 0.8333, 0.5, 0.4975], ["N", 0.0, 0.8333, 0.4975], ["N", 1.0, 0.3333, 0.4975], ["Ga", 0.1667, 0.6667, 0.4536], ["Ga", 0.3333, 1.0, 0.4536], ["Ga", 0.1667, 0.1667, 0.4536], ["Ga", 0.3333, 0.5, 0.4536], ["Ga", 0.5, 0.8333, 0.4536], ["Ga", 0.5, 0.3333, 0.4536], ["Ga", 0.6667, 0.6667, 0.4536], ["Ga", 0.8333, 1.0, 0.4536], ["Ga", 0.6667, 0.1667, 0.4536], ["Ga", 0.8333, 0.5, 0.4536], ["Ga", 0.0, 0.8333, 0.4536], ["Ga", 1.0, 0.3333, 0.4536], ["N", 0.0, 0.5, 0.4393], ["N", 0.1667, 0.8333, 0.4393], ["N", 0.0, 0.0, 0.4393], ["N", 0.1667, 0.3333, 0.4393], ["N", 0.3333, 0.6667, 0.4393], ["N", 0.3333, 0.1667, 0.4393], ["N", 0.5, 0.5, 0.4393], ["N", 0.6667, 0.8333, 0.4393], ["N", 0.5, 0.0, 0.4393], ["N", 0.6667, 0.3333, 0.4393], ["N", 0.8333, 0.6667, 0.4393], ["N", 0.8333, 0.1667, 0.4393], ["Ga", 0.0, 0.5, 0.3955], ["Ga", 0.1667, 0.8333, 0.3955], ["Ga", 0.0, 0.0, 0.3955], ["Ga", 0.1667, 0.3333, 0.3955], ["Ga", 0.3333, 0.6667, 0.3955], ["Ga", 0.3333, 0.1667, 0.3955], ["Ga", 0.5, 0.5, 0.3955], ["Ga", 0.6667, 0.8333, 0.3955], ["Ga", 0.5, 0.0, 0.3955], ["Ga", 0.6667, 0.3333, 0.3955], ["Ga", 0.8333, 0.6667, 0.3955], ["Ga", 0.8333, 0.1667, 0.3955], ["N", 0.1667, 0.6667, 0.3812], ["N", 0.3333, 1.0, 0.3812], ["N", 0.1667, 0.1667, 0.3812], ["N", 0.3333, 0.5, 0.3812], ["N", 0.5, 0.8333, 0.3812], ["N", 0.5, 0.3333, 0.3812], ["N", 0.6667, 0.6667, 0.3812], ["N", 0.8333, 1.0, 0.3812], ["N", 0.6667, 0.1667, 0.3812], ["N", 0.8333, 0.5, 0.3812], ["N", 0.0, 0.8333, 0.3812], ["N", 1.0, 0.3333, 0.3812], ["H", 0.3333, 1.0, 0.3584], ["H", 0.1667, 0.1667, 0.3584], ["H", 0.3333, 0.5, 0.3584], ["H", 0.5, 0.8333, 0.3584], ["H", 0.6667, 0.6667, 0.3584], ["H", 0.6667, 0.1667, 0.3584], ["H", 0.8333, 0.5, 0.3584], ["H", 0.0, 0.8333, 0.3584], ["H", 1.0, 0.3333, 0.3584], ["Ga", 0.0017, 0.5019, 0.0027], ["Ga", 0.1643, 0.8306, 0.9986], ["Ga", 0.9971, 0.9958, 0.0024], ["Ga", 0.1681, 0.3383, 0.0007], ["Ga", 0.335, 0.6706, 0.0016], ["Ga", 0.3302, 0.175, 0.997], ["Ga", 0.5009, 0.4989, 0.0011], ["Ga", 0.6606, 0.831, 0.0013], ["Ga", 0.4975, 0.0018, 0.0002], ["Ga", 0.6758, 0.3396, 0.9975], ["Ga", 0.8277, 0.6689, 0.0026], ["Ga", 0.8381, 0.1622, 0.9987], ["N", 0.1664, 0.6687, 0.0156], ["N", 0.3286, 0.0049, 0.0122], ["N", 0.1629, 0.1691, 0.0139], ["N", 0.334, 0.5003, 0.0146], ["N", 0.4979, 0.837, 0.0154], ["N", 0.5038, 0.3311, 0.0129], ["N", 0.663, 0.6661, 0.0168], ["N", 0.8299, 0.9952, 0.0152], ["N", 0.6716, 0.1689, 0.012], ["N", 0.8363, 0.5053, 0.0149], ["N", 0.9996, 0.8315, 0.0153], ["N", 0.0003, 0.3329, 0.0145], ["Ga", 0.1667, 0.6677, 0.0586], ["Ga", 0.332, 0.0009, 0.0569], ["Ga", 0.1668, 0.1673, 0.058], ["Ga", 0.3337, 0.5002, 0.0583], ["Ga", 0.4999, 0.834, 0.0585], ["Ga", 0.5008, 0.3324, 0.0571], ["Ga", 0.6662, 0.6668, 0.0592], ["Ga", 0.8324, 0.9992, 0.0584], ["Ga", 0.6677, 0.1673, 0.0569], ["Ga", 0.8332, 0.5006, 0.0584], ["Ga", 0.0004, 0.8327, 0.0585], ["Ga", 0.0, 0.3326, 0.0583], ["N", 0.0, 0.5, 0.0725], ["N", 0.1667, 0.8333, 0.0725], ["N", 0.0, 0.0, 0.0725], ["N", 0.1667, 0.3333, 0.0725], ["N", 0.3333, 0.6667, 0.0725], ["N", 0.3333, 0.1667, 0.0725], ["N", 0.5, 0.5, 0.0725], ["N", 0.6667, 0.8333, 0.0725], ["N", 0.5, 0.0, 0.0725], ["N", 0.6667, 0.3333, 0.0725], ["N", 0.8333, 0.6667, 0.0725], ["N", 0.8333, 0.1667, 0.0725], ["Ga", 0.0, 0.5, 0.1163], ["Ga", 0.1667, 0.8333, 0.1163], ["Ga", 0.0, 0.0, 0.1163], ["Ga", 0.1667, 0.3333, 0.1163], ["Ga", 0.3333, 0.6667, 0.1163], ["Ga", 0.3333, 0.1667, 0.1163], ["Ga", 0.5, 0.5, 0.1163], ["Ga", 0.6667, 0.8333, 0.1163], ["Ga", 0.5, 0.0, 0.1163], ["Ga", 0.6667, 0.3333, 0.1163], ["Ga", 0.8333, 0.6667, 0.1163], ["Ga", 0.8333, 0.1667, 0.1163], ["N", 0.1667, 0.6667, 0.1306], ["N", 0.3333, 1.0, 0.1306], ["N", 0.1667, 0.1667, 0.1306], ["N", 0.3333, 0.5, 0.1306], ["N", 0.5, 0.8333, 0.1306], ["N", 0.5, 0.3333, 0.1306], ["N", 0.6667, 0.6667, 0.1306], ["N", 0.8333, 1.0, 0.1306], ["N", 0.6667, 0.1667, 0.1306], ["N", 0.8333, 0.5, 0.1306], ["N", 0.0, 0.8333, 0.1306], ["N", 1.0, 0.3333, 0.1306], ["Ga", 0.1667, 0.6667, 0.1744], ["Ga", 0.3333, 1.0, 0.1744], ["Ga", 0.1667, 0.1667, 0.1744], ["Ga", 0.3333, 0.5, 0.1744], ["Ga", 0.5, 0.8333, 0.1744], ["Ga", 0.5, 0.3333, 0.1744], ["Ga", 0.6667, 0.6667, 0.1744], ["Ga", 0.8333, 1.0, 0.1744], ["Ga", 0.6667, 0.1667, 0.1744], ["Ga", 0.8333, 0.5, 0.1744], ["Ga", 0.0, 0.8333, 0.1744], ["Ga", 1.0, 0.3333, 0.1744], ["N", 0.0, 0.5, 0.1887], ["N", 0.1667, 0.8333, 0.1887], ["N", 0.0, 0.0, 0.1887], ["N", 0.1667, 0.3333, 0.1887], ["N", 0.3333, 0.6667, 0.1887], ["N", 0.3333, 0.1667, 0.1887], ["N", 0.5, 0.5, 0.1887], ["N", 0.6667, 0.8333, 0.1887], ["N", 0.5, 0.0, 0.1887], ["N", 0.6667, 0.3333, 0.1887], ["N", 0.8333, 0.6667, 0.1887], ["N", 0.8333, 0.1667, 0.1887], ["Ga", 0.0, 0.5, 0.2325], ["Ga", 0.1667, 0.8333, 0.2325], ["Ga", 0.0, 0.0, 0.2325], ["Ga", 0.1667, 0.3333, 0.2325], ["Ga", 0.3333, 0.6667, 0.2325], ["Ga", 0.3333, 0.1667, 0.2325], ["Ga", 0.5, 0.5, 0.2325], ["Ga", 0.6667, 0.8333, 0.2325], ["Ga", 0.5, 0.0, 0.2325], ["Ga", 0.6667, 0.3333, 0.2325], ["Ga", 0.8333, 0.6667, 0.2325], ["Ga", 0.8333, 0.1667, 0.2325], ["N", 0.1667, 0.6667, 0.2469], ["N", 0.3333, 1.0, 0.2469], ["N", 0.1667, 0.1667, 0.2469], ["N", 0.3333, 0.5, 0.2469], ["N", 0.5, 0.8333, 0.2469], ["N", 0.5, 0.3333, 0.2469], ["N", 0.6667, 0.6667, 0.2469], ["N", 0.8333, 1.0, 0.2469], ["N", 0.6667, 0.1667, 0.2469], ["N", 0.8333, 0.5, 0.2469], ["N", 0.0, 0.8333, 0.2469], ["N", 1.0, 0.3333, 0.2469], ["H", 0.3333, 1.0, 0.2697], ["H", 0.1667, 0.1667, 0.2697], ["H", 0.3333, 0.5, 0.2697], ["H", 0.5, 0.8333, 0.2697], ["H", 0.6667, 0.6667, 0.2697], ["H", 0.6667, 0.1667, 0.2697], ["H", 0.8333, 0.5, 0.2697], ["H", 0.0, 0.8333, 0.2697], ["H", 1.0, 0.3333, 0.2697], ["O", 0.0324, 0.0181, 0.6692], ["Si", 0.4289, 0.6256, 0.7527], ["O", 0.2981, 0.6629, 0.9622], ["O", 0.6331, 0.8273, 0.8709], ["O", 0.1466, 0.3491, 0.8538], ["O", 0.3426, 0.9911, 0.8049], ["O", 0.1106, 0.0923, 0.8686], ["O", 0.0033, 0.4983, 0.6679], ["O", 0.9578, 0.1757, 0.7606], ["O", 0.6746, 0.0097, 0.7169], ["O", 0.475, 0.0594, 0.7538], ["O", 0.6418, 0.6553, 0.9124], ["O", 0.3279, 0.5635, 0.822], ["Si", 0.4622, 0.9909, 0.9257], ["O", 0.8373, 0.9464, 0.9182], ["Si", 0.553, 0.6751, 0.8863], ["O", 0.0547, 0.3507, 0.8024], ["Si", 0.2, 0.0686, 0.7401], ["Si", 0.8489, 0.7081, 0.8327], ["O", 0.846, 0.5096, 0.7091], ["O", 0.4832, 0.1404, 0.9158], ["O", 0.8478, 0.076, 0.8144], ["O", 0.9116, 0.3748, 0.8533], ["O", 0.5577, 0.7307, 0.7274], ["Si", 0.7669, 0.5593, 0.7308], ["Si", 0.9338, 0.4997, 0.8317], ["Si", 0.422, 0.1176, 0.7802], ["O", 0.4769, 0.9833, 0.9603], ["O", 0.2273, 0.8481, 0.6664], ["O", 0.9339, 0.6158, 0.9265], ["O", 0.8205, 0.763, 0.662], ["Al", 0.4237, 0.8172, 0.8833], ["Al", 0.0483, 0.9155, 0.8717], ["O", 0.6928, 0.6233, 0.82], ["O", 0.5641, 0.7824, 0.8148], ["Al", 0.7257, 0.8978, 0.7394], ["O", 0.0631, 0.9569, 0.7584], ["O", 0.8324, 0.4418, 0.8027], ["Si", 0.9254, 0.8675, 0.6876], ["O", 0.6711, 0.6001, 0.7102], ["Al", 0.9675, 0.8038, 0.9422], ["O", 0.1507, 0.5905, 0.9134], ["Si", 0.9281, 0.8217, 0.7712], ["O", 0.8607, 0.3524, 0.9116], ["Al", 0.5287, 0.6022, 0.8151], ["O", 0.1643, 0.1647, 0.7182], ["O", 0.8925, 0.1468, 0.9607], ["Si", 0.1781, 0.536, 0.9441], ["Si", 0.3125, 0.9497, 0.8398], ["O", 0.3387, 0.3652, 0.9048], ["Si", 0.6446, 0.6674, 0.9486], ["O", 0.1121, 0.1602, 0.811], ["Si", 0.7076, 0.3511, 0.7797], ["O", 0.7569, 0.2512, 0.7617], ["O", 0.5456, 0.3501, 0.8807], ["Si", 0.8654, 0.4018, 0.6879], ["O", 0.2063, 0.7351, 0.7194], ["O", 0.6499, 0.9554, 0.7687], ["O", 0.8021, 0.6976, 0.9609], ["O", 0.5687, 0.9613, 0.9048], ["Al", 0.6344, 0.0805, 0.7485], ["O", 0.3761, 0.8368, 0.8443], ["O", 0.0387, 0.4857, 0.7545], ["O", 0.4916, 0.5621, 0.6695], ["Si", 0.5261, 0.1964, 0.8817], ["Si", 0.1806, 0.8412, 0.7007], ["O", 0.4913, 0.5655, 0.7766], ["Al", 0.9375, 0.3144, 0.7455], ["O", 0.3007, 0.5332, 0.7313], ["O", 0.1184, 0.8013, 0.9587], ["O", 0.4074, 0.0841, 0.8601], ["O", 0.309, 0.1807, 0.6684], ["O", 0.8028, 0.0911, 0.6647], ["Si", 0.4241, 0.3846, 0.8738], ["O", 0.1577, 0.8729, 0.8511], ["O", 0.4078, 0.6631, 0.8962], ["Si", 0.5937, 0.6737, 0.6936], ["O", 0.7253, 0.3235, 0.6673], ["Si", 0.9478, 0.065, 0.94], ["O", 0.7427, 0.385, 0.9591], ["O", 0.885, 0.2942, 0.7086], ["O", 0.8958, 0.6042, 0.8483], ["O", 0.5263, 0.9964, 0.6686], ["Si", 0.173, 0.177, 0.6821], ["Al", 0.7367, 0.9754, 0.8927], ["Si", 0.2456, 0.2902, 0.9343], ["O", 0.853, 0.1419, 0.882], ["O", 0.9546, 0.7844, 0.8043], ["O", 0.0918, 0.1741, 0.9237], ["O", 0.0169, 0.8034, 0.6995], ["Al", 0.7208, 0.9203, 0.7999], ["O", 0.3539, 0.7097, 0.771], ["Al", 0.1951, 0.606, 0.7414], ["O", 0.6302, 0.7959, 0.9614], ["Si", 0.1661, 0.2138, 0.845], ["O", 0.3152, 0.1607, 0.7654], ["O", 0.5053, 0.548, 0.8614], ["Si", 0.9886, 0.1833, 0.7961], ["Si", 0.659, 0.9922, 0.6809], ["O", 0.2549, 0.9906, 0.7182], ["O", 0.3385, 0.2948, 0.8452], ["O", 0.8393, 0.8942, 0.7128], ["Si", 0.1584, 0.4564, 0.8274], ["O", 0.6668, 0.2069, 0.8708], ["O", 0.1057, 0.5724, 0.8278], ["Si", 0.8284, 0.2708, 0.88], ["O", 0.8792, 0.8251, 0.8573], ["O", 0.3082, 0.2323, 0.9592], ["Al", 0.3879, 0.7409, 0.8106], ["O", 0.5585, 0.2487, 0.7962], ["O", 0.6758, 0.4384, 0.7552], ["Al", 0.1318, 0.7422, 0.9192], ["O", 0.1457, 0.2951, 0.6686], ["O", 0.9925, 0.9675, 0.961], ["O", 0.32, 0.8622, 0.9089], ["O", 0.8781, 0.6899, 0.7501], ["O", 0.0606, 0.8564, 0.9078], ["O", 0.527, 0.5188, 0.9611], ["O", 0.0154, 0.4769, 0.9604], ["Si", 0.8773, 0.458, 0.9378], ["O", 0.6279, 0.8241, 0.6737], ["O", 0.2047, 0.4019, 0.9522], ["O", 0.7983, 0.8555, 0.7729]]}, "definitions": "The barrier for holes is the channel's valence edge less the insulator's, and that for electrons is the insulator's conduction edge less the channel's. By our own rule, the glass's valence edge passes over one filled level for every 20 anions, which in oxides usually puts it 0.2 to 0.7 eV under the highest, and with nitrogen can put it further. Its conduction edge passes over up to as many empty levels that are spread over fewer than ten atoms.", "notes_on_the_results": {"known_limit": "Against 12 measured cases on GaN and SiC, ten of this method's conduction edges were within about 0.8 eV, as often high as low. MgO's was about 3 eV too low, and that of an oxide of Al and Ti 1.5 eV too high. So a change in the barrier for electrons between insulators was no better than predicting none. "}, "run_times": ["r²SCAN and HSE06 on the channel's crystal (4 atoms): 11 s on 16 vCPUs (Intel Xeon).", "melt, quench and vibrations of the glass with PET-MAD, 6 runs (114 atoms): 998 to 3,211 s each on 4 vCPUs (AMD EPYC, Intel Xeon).", "r²SCAN relaxation of the glass in the DFT code, 6 runs (114 atoms): 89 to 119 s each on 16 vCPUs (AMD EPYC).", "levels of the glass in the DFT code, once with HSE06 and twice with dielectric-dependent PBE0, 6 runs (114 atoms): 182 to 553 s each on 16 vCPUs (AMD EPYC).", "melt and quench of the insulator on the channel with PET-MAD, 10 runs (291 atoms): 747 to 2,075 s each on 16 vCPUs (AMD EPYC, Intel Xeon).", "r²SCAN relaxation of the stack in the DFT code, 10 runs (381 atoms): 231 to 730 s each on 16 vCPUs (AMD EPYC)."]}